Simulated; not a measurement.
{"formula": "Sr7Hf(BO3)6", "space_group": "R-3", "property": "Seebeck coefficient against doping and temperature", "of": {"carriers": "holes"}, "method": {"name": "Boltzmann equation at a constant relaxation time, on r²SCAN's bands with spin–orbit coupling", "program": "The DFT code and BoltzTraP2 26.3.1", "known_error": "In our only tests with gaps over 1 eV in r²SCAN, on three oxides and TiCoSb, whose gaps reach 2.2 eV, it fell short of all 14 measured coefficients, typically by a third."}, "notes": ["BoltzTraP2 interpolated the bands from 65 k-points that symmetry leaves distinct, and misses further points near the edges by about 1 meV.", "Each mass is that of one parabolic band with as many holes and the same conductivity or Seebeck coefficient.", "The values without an axis are for grains of all orientations side by side.", "While one sign of carrier conducts, the coefficient depends on how the relaxation time changes with energy, and not on its length. The second set of values has scattering in proportion to the density of states, which in doped crystals missed measurements by more, nearly always falling short, and sometimes had the wrong sign.", "Doping only moves the Fermi level in the static crystal's bands, which is crude at 10²¹ per cm³. Phonon drag and polarons are left out, and whether the crystal can be so doped or so heated isn't calculated.", "The remaining notes are on the crystal's structure and ground state.", "The gap in r²SCAN is typically 20 to 30% too narrow, by our tests."], "caution": "Some of these results are doubtful; see the notes after them.", "structure": {"cell": {"a": 12.497, "c": 9.413}, "sites": [["Sr", "3a", 0, 0, 0], ["Sr", "18f", 0.0406, 0.4628, 0.316], ["Hf", "3b", 0, 0, 0.5], ["B", "18f", 0.0553, 0.1988, 0.2429], ["O", "18f", 0.0067, 0.7428, 0.7992], ["O", "18f", 0.0399, 0.1561, 0.3844], ["O", "18f", 0.0475, 0.8669, 0.1581]], "relaxed_in": "r²SCAN", "starting_structure": "a calculated one from the Materials Cloud three-dimensional crystals database, as copied in the data set Massive Atomic Diversity"}, "values": {"net_doping_per_cm3": [1e+18, 1e+19, 1e+20, 1e+21], "seebeck_coefficient_microvolt_per_K": {"300 K": [765, 567, 368, 164], "600 K": [812, 613, 415, 216], "900 K": [846, 647, 449, 251]}, "seebeck_coefficient_with_scattering_by_density_of_states_microvolt_per_K": {"300 K": [776, 577, 378, 173], "600 K": [809, 611, 412, 211], "900 K": [846, 647, 449, 251]}, "seebeck_coefficient_by_axis_microvolt_per_K": {"a": {"300 K": [771, 573, 374, 171], "600 K": [823, 624, 426, 227], "900 K": [856, 658, 460, 262]}, "c": {"300 K": [760, 562, 363, 157], "600 K": [801, 602, 404, 203], "900 K": [834, 635, 437, 238]}}, "conductivity_over_relaxation_time_1e18_per_ohm_m_s": {"300 K": [0.0031, 0.031, 0.31, 2.8], "600 K": [0.002, 0.02, 0.2, 1.8], "900 K": [0.0014, 0.014, 0.14, 1.3]}, "conductivity_over_relaxation_time_by_axis_1e18_per_ohm_m_s": {"a": {"300 K": [0.0022, 0.022, 0.22, 2.0], "600 K": [0.0015, 0.015, 0.15, 1.4], "900 K": [0.0011, 0.011, 0.11, 1.1]}, "c": {"300 K": [0.005, 0.05, 0.49, 4.5], "600 K": [0.003, 0.03, 0.29, 2.7], "900 K": [0.002, 0.02, 0.2, 1.8]}}, "fermi_level_below_the_valence_band_top_eV": {"300 K": [-0.19, -0.13, -0.07, 0.0], "600 K": [-0.42, -0.3, -0.18, -0.05], "900 K": [-0.66, -0.48, -0.3, -0.12]}, "conductivity_mass_in_electron_masses": {"300 K": [9.1, 9.1, 9.1, 9.9], "600 K": [14, 14, 14, 16], "900 K": [20, 20, 20, 21]}, "seebeck_mass_in_electron_masses": {"300 K": [8.2, 8.2, 8.1, 6.9], "600 K": [5.9, 5.9, 5.8, 5.5], "900 K": [5.1, 5.1, 5.1, 4.9]}, "highest_power_factor_over_relaxation_time_1e10_W_per_m_K2_s": {"300 K": 7.9, "600 K": 8.4, "900 K": 8.3}, "doping_at_that_power_factor_per_cm3": {"300 K": 7e+20, "600 K": 1e+21, "900 K": 1e+21}, "seebeck_coefficient_at_that_power_factor_microvolt_per_K": {"300 K": 195, "600 K": 216, "900 K": 251}, "gap_of_these_bands_eV": 4.99}, "ground_state": {"method": "r²SCAN", "program": "dft", "energy_above_hull_meV_per_atom": 0, "magnetic_order": "none"}, "notes_on_the_results": {"notes": ["The holes are so heavy that they may hop rather than move in bands, which the calculation assumes.", "The bands have a gap of 4.99 eV, against a gap of 5.00 eV without spin–orbit coupling.", "Within 0.3 eV of their top, the valence bands have maxima at the zone-boundary point k = (0, 1, 0.5) (one valley), at the zone-boundary point k = (0, 1, 0.5) (one valley, 0.03 eV lower), at Γ (one valley, 0.12 eV lower), at a point near k = (0, 0, 0.45) (2 valleys, 0.12 eV lower) and further off at other points. Here k is in the reciprocal axes of the conventional cell. Valleys with a barrier of under 15 meV between them count as one.", "The highest power factor is sought among the dopings of 10¹⁷ to 10²¹ per cm³ that give the coefficient the carriers' own sign, and leave the Fermi level within 0.5 eV of the gap. At 600 and 900 K it is still rising at one of those limits."]}, "run_times": {"this_property": ["r²SCAN+SOC single point with band energies, 3 runs (32 atoms, 3×3×3 k-mesh): from 18 s (bands at 3 k-points) to 80 s (bands at 79 k-points) on 16 vCPUs (Intel Xeon), summing to 2.4 min.", "BoltzTraP2, band interpolation and Boltzmann transport (32 atoms, 21 bands, 65 irreducible k-points): 4 s on 4 vCPUs (AMD EPYC).", "BoltzTraP2, band interpolation and search for valleys (32 atoms, 21 bands, 65 irreducible k-points): 2 s on 4 vCPUs (AMD EPYC).", "Together these used 38 vCPU-minutes."]}}